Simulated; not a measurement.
{"formula": "TlAcMnSe3", "space_group": "P2_1/m", "property": "magnetic ground state among collinear orders", "method": {"name": "r²SCAN+rVV10", "program": "dft", "known_error": "On insulators without a U in our tests, it told rightly whether a magnet has a net moment or is an antiferromagnet in 124 of 135, missed measured ordered moments by 0.4 μB on average, and gave an order to 9 of 22 that really have none."}, "notes": ["The moments are spins alone, and a site's is that within a sphere whose radius is about 0.4 of its atom's shortest bond.", "The values with spin–orbit coupling rest on a further run, with no atom moved and the spins started along c. All the others leave it out.", "Without a U, the gap in r²SCAN+rVV10 of a compound with moments on an open d shell can be several times too narrow."], "caution": "Some of these results are doubtful; see the notes after them.", "structure": {"cell": {"a": 9.241, "b": 4.423, "c": 9.525, "beta": 98.67}, "sites": [["Tl", "2e", 0.1712, 0.25, 0.2024], ["Mn", "2e", 0.0774, 0.25, 0.593], ["Ac", "2e", 0.6557, 0.25, 0.1633], ["Se", "2e", 0.1141, 0.25, 0.8584], ["Se", "2e", 0.5761, 0.25, 0.8377], ["Se", "2e", 0.813, 0.25, 0.4872]], "relaxed_in": "r²SCAN+rVV10", "starting_structure": "a calculated one from the Alexandria database"}, "values": {"magnetic_order": "antiferromagnetic", "kind_of_order_is_decided_in_this_method": true, "net_moment_μB_per_formula_unit": 0.0, "site_moments_μB": {"Mn": [4.15, -4.15]}, "with_spin_orbit": {"sizes_of_spin_moments_μB": {"Mn": 4.15}}, "without_it_on_the_same_k_points": {"sizes_of_spin_moments_μB": {"Mn": 4.15}}, "list_of_orders": [{"order": "the ground state's order (spins opposed in all of the Mn–Mn pairs at 3.20 Å, all at 8.25 Å and all at 8.48 Å)", "energy_meV_per_magnetic_atom": -151}, {"order": "spins opposed in all of the Mn–Mn pairs at 3.20 Å, all at 8.25 Å and none at 8.48 Å", "energy_meV_per_magnetic_atom": -150}, {"order": "spins opposed in all of the Mn–Mn pairs at 3.20 Å, none at 8.25 Å and none at 8.48 Å", "energy_meV_per_magnetic_atom": -149}, {"order": "spins opposed in all of the Mn–Mn pairs at 3.20 Å, none at 8.25 Å and all at 8.48 Å", "energy_meV_per_magnetic_atom": -149}, {"order": "parallel spins", "energy_meV_per_magnetic_atom": 0}]}, "ground_state": {"method": "r²SCAN+rVV10", "program": "dft", "energy_above_hull_meV_per_atom": 75}, "notes_on_the_results": {"notes": ["By their coarse meshes of k-points, the list's energies can be several meV off.", "Spins are opposed in all of the Mn–Mn pairs at 3.05 Å and in none at 4.42 Å. The spins form alternating (010) layers, 2.2 Å apart.", "This is the lowest state found from nine collinear starts. The list's distances and energies, per Mn, are from rougher runs with fewer k-points, on the structure relaxed from parallel spins. With the two compared states relaxed and with the full k-points, this state lies 175 meV per Mn below parallel spins. The list leaves out further states, from −110 up."]}}